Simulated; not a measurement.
{"formula": "MgHgCd2Se4", "space_group": "I-42m", "property": "point defect", "of": {"defect": "In on Cd's site"}, "method": {"name": "r²SCAN+rVV10 supercell at one k-point, searched from several starting structures in PBEsol, corrected for its size, and set against HSE06's band edges", "program": "VASP 6.6.1, with our DFT code for the band edges and the permittivity, and pydefect 0.10.1 for the correction", "known_error": "Twenty donors' levels were 0.15 eV from measured ones on average, but the seven deeper than 0.1 eV were 0.4 off and the worst 1.4; formation energies were 0.5 eV off for Schottky and Frenkel pairs, nearly all in halides, and a like calculation of neutral oxygen vacancies was 0.8 eV off."}, "notes": ["Charges from +1 to −1 were calculated, in a supercell of 48 atoms whose images lie 11.3 Å apart. There, at one k-point, VASP relaxed eight defect structures with PBEsol, and then, with r²SCAN+rVV10, the best at each charge that the defect held. A relaxation stops, often at its first step in the second functional, once it is predicted to gain under 4 meV more in the first or 8 meV in the second, and that gain is counted. One that runs out of steps may have up to 50 meV left. The size correction (after Kumagai and Oba) uses a static permittivity of 10.7 to 11.7 by axis.", "A DX centre isn't ruled out, since the search has missed that deep state of charge −1 in other such donors. Only the nearest neighbours are listed, so longer bonds may be left out.", "The remaining notes are on the crystal's structure and ground state.", "Without spin–orbit coupling, a narrow gap in r²SCAN+rVV10 of a compound of Sb, Te, Hg or Tl can be too wide as well as too narrow.", "With spin–orbit coupling a gap in r²SCAN+rVV10 is usually too narrow, so it needn't be nearer the real one than the gap without."], "caution": "Some of these results are doubtful; see the notes after them.", "values": {"host_band_gap_eV": 1.61, "stable_charges": [1, 0], "transition_levels": [{"charges": "+1/0", "above_valence_band_eV": 1.59, "below_conduction_band_eV": 0.01, "kind": "shallow donor"}], "formation_energy_with_fermi_level_at_valence_band_top_eV": {"+1": -1.14, "0": 0.45}, "formation_energy_with_fermi_level_in_mid_gap_eV": -0.34, "growth_for_these_energies": {"favours_the_defect": "most", "chemical_potentials_from_elements_at_0_K_eV": {"In": -1.01, "Cd": -0.95}, "in_equilibrium_with": ["the phases into which the crystal would decompose, in its place", "elemental Hg", "solid HgSe from the Materials Project", "solid MgSe from the Materials Project", "solid CdIn₂Se₄ from the Materials Project"]}}, "structure": {"cell": {"a": 6.058, "c": 12.169}, "sites": [["Mg", "2a", 0, 0, 0], ["Hg", "2b", 0, 0, 0.5], ["Cd", "4d", 0, 0.5, 0.25], ["Se", "8i", 0.2423, 0.2423, 0.1232]], "relaxed_in": "r²SCAN+rVV10", "starting_structure": "a calculated one from the Alexandria database"}, "ground_state": {"method": "r²SCAN+rVV10", "program": "our DFT code", "energy_above_hull_meV_per_atom": 18, "magnetic_order": "none"}, "notes_on_the_results": {"notes": ["Aligned by the mean electrostatic potential, HSE06's valence-band top lies 0.28 eV below r²SCAN+rVV10's, and its conduction-band bottom 0.22 eV above r²SCAN+rVV10's, whose gap is 1.10 eV with the supercell's settings. These values leave out spin–orbit coupling, which narrows the ground state's gap by 0.10 eV. Unless it is said below, a deep level stays put while those edges move, so its depth changes by that edge's shift.", "The level (+1/0) is shallow: no deeper state of its electron was found by a search that began in PBEsol, and a hydrogen-like model with a calculated band mass of 0.13 free-electron masses binds it by roughly 0.014 eV.", "At a charge of +1, it has 4 Se at 2.59 Å, where Cd had 4 Se at 2.64 Å.", "These energies put the crystal 18 meV per atom above its competing phases, which is within the functional's error, so the chemical potentials are those at which those phases coexist.", "With the Fermi level at the valence-band top, the formation energy is 3.88 eV at a charge of −1. By these runs that charge is never stable, and in a larger cell the defect may not keep it.", "With the Fermi level less than 1.14 eV above the valence-band top its energy is below zero, so it would form until it had pushed the Fermi level back."]}, "run_times": {"this_property": ["Our DFT code, r²SCAN single point, 2 runs (8 atoms): 10 s (75 k-points) and 16 s (200 k-points) on 4 vCPUs (Intel Xeon).", "Our DFT code, r²SCAN single point with band energies, 3 runs (8 atoms, 75 k-points): from 11 s (bands at 3 k-points) to 28 s (bands at 49 k-points) on 4 vCPUs (Intel Xeon), summing to 54 s.", "Our DFT code, HSE06 single point (8 atoms, 75 k-points): 32 s on 16 vCPUs (Intel Xeon).", "Our DFT code, r²SCAN DFPT Γ-point phonons, permittivity and Born charges with their ground state (8 atoms, 5×5×5 k-mesh, 10×10×10 k-mesh for the field's response in a reduced basis): 21 min on 16 vCPUs (Intel Xeon).", "pydefect, finite-size charge corrections, 12 runs: 2 to 3 s each on 4 vCPUs (AMD EPYC), summing to 27 s.", "Its runs, timed or not, include those on the perfect crystal, and any on an element, but not those behind its hull of competing phases."]}}